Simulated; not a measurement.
{"formula": "UCo3", "space_group": "R-3m", "property": "Bader charges", "method": {"name": "r²SCAN, with Bader's analysis of the density", "program": "our DFT code", "known_error": "In our tests on over 100 crystals, our DFT code's and VASP's mean charges of an element differed by 0.01 e in the median, and by about 0.3 e at most, in perchlorates, where our DFT code's match a calculation with all the electrons."}, "notes": ["Sites are numbered by element in the order of the structure's list, and are given only where an element's atoms differ by 0.05 e or more.", "A Bader charge is not an oxidation state: in a salt it's usually smaller, and in an alloy it also counts how the atoms share the space.", "Our own script averages the atoms' charges, and gives any maximum of the density on a bond between two like atoms of a non-metal or metalloid to those atoms.", "Electrons between the atoms, as in an electride, count as an atom's unless the density has a maximum there.", "The values leave out spin–orbit coupling.", "The remaining notes are on the crystal's structure and ground state.", "A real form can lie above another if it is made at high pressure or temperature. DFT can also misrank two forms, as r²SCAN puts rutile above anatase, and hcp Co above bcc.", "r²SCAN puts the magnetic metals Cr, Fe and Co too low in energy beside many of their compounds, so one that has been made can seem unstable, most of all where that element is among its competing phases.", "A partly filled 5f shell has several states in r²SCAN, and a calculation can end in one that is up to 0.1 eV per atom above the lowest, with another gap and another ranking of the magnetic orders. In our tests, r²SCAN's volumes for metals with moments on uranium ran from 4% too small to 7% too large.", "DFT can miss strong correlation in the 5f bands of uranium, so the real states at the Fermi level may be quite different.", "r²SCAN can give a metal moments that are too large, or that the real one lacks, and can choose the wrong order."], "caution": "The crystal's structure or ground state is in some doubt; see the notes after the results.", "structure": {"cell": {"a": 4.775, "c": 25.173}, "sites": [["U", "3a", 0, 0, 0], ["U", "6c", 0, 0, 0.1388], ["Co", "3b", 0, 0, 0.5], ["Co", "6c", 0, 0, 0.3337], ["Co", "18h", 0.1663, 0.8337, 0.415]], "relaxed_in": "r²SCAN", "starting_structure": "a calculated one from the Materials Project"}, "values": {"mean_charges_e": {"U": 1.07, "Co": -0.36}, "charges_of_unlike_sites_e": {"U1": 1.31, "U2": 0.94, "Co1": -0.49, "Co2": -0.29, "Co3": -0.35}, "mean_basin_volumes_Å3": {"U": 18.8, "Co": 12.1}}, "ground_state": {"method": "r²SCAN", "program": "our DFT code", "energy_above_hull_meV_per_atom": 10, "magnetic_order": "ferrimagnetic"}, "notes_on_the_results": {"notes": ["The remaining notes are on the crystal's structure and ground state.", "The crystal lies 10 meV per atom above another structure of this formula, one built by analogy with a form of PaCo₃, in space group Pm-3m.", "The ground state's moments on uranium are the spins alone, without the orbital moments that spin–orbit coupling brings. The real moments on uranium, and their order, may be quite different, and in many such metals they vanish."]}, "run_times": {"this_property": ["Our DFT code, r²SCAN single point with Bader charges (12 atoms, 578 k-points, spin-polarised): 51 s on 16 vCPUs (AMD EPYC)."]}}